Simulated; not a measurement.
{"formula": "LaAg3Au", "space_group": "P2_1/m", "property": "plasma frequency and Fermi velocity", "method": {"name": "r²SCAN", "program": "The DFT code and BoltzTraP2 26.3.1", "known_error": "In our tests on 28 metals, its plasma frequencies missed the measured ones by 13% in the median and were mostly too high, most of all in the magnets Fe and FeSn, at 1.7 and 2.6 times the measured."}, "notes": ["BoltzTraP2 interpolated the bands from 2032 irreducible k-points. The sums over the Fermi surface are at 300 K, without spin–orbit coupling. The plasma frequency is Drude's, unscreened. All electrons are taken to have one mean free path λ, which isn't calculated. Correlations that make electrons heavier are left out."], "structure": {"cell": {"a": 5.74, "b": 5.743, "c": 6.535, "beta": 91.69}, "sites": [["La", "2e", 0.1638, 0.25, 0.1676], ["Ag", "2e", 0.9225, 0.25, 0.6094], ["Ag", "4f", 0.348, 0.0083, 0.6701], ["Au", "2e", 0.6583, 0.25, 0.9575]], "relaxed_in": "r²SCAN", "starting_structure": "a calculated one from the Alexandria database"}, "values": {"plasma_frequency_eV": 3.94, "rms_fermi_velocity_1e5_m_per_s": 4.78, "resistivity_times_mean_free_path_1e-16_ohm_m2": 16.8, "lowest_plasma_frequency_eV": 3.36, "highest_plasma_frequency_eV": 4.56, "resistivity_times_mean_free_path_along_best_axis_1e-16_ohm_m2": 13.7, "resistivity_times_mean_free_path_along_worst_axis_1e-16_ohm_m2": 22.2}, "ground_state": {"method": "r²SCAN", "program": "dft", "energy_above_hull_meV_per_atom": 16, "magnetic_order": "none"}, "notes_on_the_results": {"notes": ["The plasma frequency is 4.56 eV at 9° from the normal to the ab plane, 3.80 along b and 3.36 at 9° from a, with a root mean square of 3.94. On their own k-mesh, these sums have 0.56 states per eV and atom at the Fermi level.", "The resistivity times λ is 13.7 × 10⁻¹⁶ Ω m² at 10° from the normal to the ab plane, 16.4 along b and 22.2 at 10° from a, with a harmonic mean of 16.8."]}, "run_times": {"this_property": ["r²SCAN single point with band energies, 9 runs (10 atoms, 200 k-points): from 19 s (bands at 102 k-points) to 31 s (bands at 677 k-points) on 16 vCPUs (AMD EPYC), summing to 3.6 min.", "BoltzTraP2, band interpolation and Boltzmann transport, 4 runs (10 atoms): from 5 s (5 bands, 102 irreducible k-points) to 26 s (6 bands, 2,032 irreducible k-points) on 4 vCPUs (AMD EPYC), summing to 43 s.", "Together these used 61 vCPU-minutes."]}}